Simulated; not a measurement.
{"formula": "Fe2Co3Ni4", "space_group": "C2/m", "property": "plasma frequency and Fermi velocity", "method": {"name": "r²SCAN", "program": "The DFT code and BoltzTraP2 26.3.1", "known_error": "In our tests on 28 metals, its plasma frequencies missed the measured ones by 13% in the median and were mostly too high, most of all in the magnets Fe and FeSn, at 1.7 and 2.6 times the measured."}, "notes": ["BoltzTraP2 interpolated the bands from 11827 irreducible k-points. The sums over the Fermi surface are at 300 K, without spin–orbit coupling. The plasma frequency is Drude's, unscreened. All electrons are taken to have one mean free path λ, which isn't calculated. Correlations that make electrons heavier are left out.", "These are the figures of the magnetic order that is given, and can change much with that order.", "The remaining notes are on the crystal's structure and ground state.", "r²SCAN puts the magnetic metals Cr, Fe and Co too low in energy beside many of their compounds, so one that has been made can seem unstable, most of all where that element is among its competing phases.", "r²SCAN can give a metal moments that are too large, or that the real one lacks, and can choose the wrong order."], "structure": {"cell": {"a": 10.877, "b": 3.337, "c": 5.7, "beta": 108.19}, "sites": [["Fe", "4i", 0.4439, 0, 0.6712], ["Co", "2a", 0, 0, 0], ["Co", "4i", 0.1168, 0, 0.6731], ["Ni", "4i", 0.2222, 0, 0.3323], ["Ni", "4i", 0.3327, 0, 0.999]], "relaxed_in": "r²SCAN", "starting_structure": "a calculated one from the Alexandria database"}, "values": {"plasma_frequency_eV": 5.97, "rms_fermi_velocity_1e5_m_per_s": 4.95, "resistivity_times_mean_free_path_1e-16_ohm_m2": 10.3, "lowest_plasma_frequency_eV": 5.85, "highest_plasma_frequency_eV": 6.1, "resistivity_times_mean_free_path_along_best_axis_1e-16_ohm_m2": 9.3, "resistivity_times_mean_free_path_along_worst_axis_1e-16_ohm_m2": 11.9, "spin_polarisation_of_current_percent": 84}, "ground_state": {"method": "r²SCAN", "program": "dft", "energy_above_hull_meV_per_atom": 68, "magnetic_order": "ferromagnetic"}, "notes_on_the_results": {"notes": ["The plasma frequency is 6.10 eV at 4° from a, 5.97 along b and 5.85 at 4° from the normal to the ab plane, with a root mean square of 5.97.", "The resistivity times λ is 9.30 × 10⁻¹⁶ Ω m² at 10° from a, 10.2 along b and 11.9 at 10° from the normal to the ab plane, with a harmonic mean of 10.3.", "The mean plasma frequency is 5.74 eV for the majority spin and 1.67 eV for the minority spin, which add in squares. In these sums the two spins have 0.14 and 0.47 states per eV and atom, with root-mean-square velocities of 10.1 and 1.57 × 10⁵ m/s. With one relaxation time, the current's spin polarisation is 84%, in favour of the majority spin."]}, "run_times": {"this_property": ["r²SCAN single point with band energies, 51 runs (9 atoms, 972 k-points, spin-polarised): from 21 s (bands at 408 k-points) to 82 s (bands at 379 k-points) on 16 vCPUs, summing to 30 min.", "BoltzTraP2, band interpolation and Boltzmann transport, 3 runs (9 atoms, 15 bands): from 34 s (1,513 irreducible k-points) to 36 s (218 irreducible k-points) on 4 vCPUs (AMD EPYC), summing to 1.8 min.", "BoltzTraP2, band interpolation and Boltzmann transport, 2 runs (9 atoms, 15 bands): 73 s (4,302 irreducible k-points) and 6.1 min (11,827 irreducible k-points) on 32 vCPUs (AMD EPYC).", "Together these used 12 vCPU-hours."]}}